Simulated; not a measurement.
{"material": "amorphous Si₀.₇Zr₀.₃O₂ on monolayer WS₂", "family": "amorphous insulators on monolayer channels", "design": {"channel": "WS2", "host": "Si", "guest": "Zr", "share": 0.3, "nitrogen": 0}, "what": "one periodic stack of amorphous Si₀.₇Zr₀.₃O₂ and monolayer WS₂, with two interfaces", "formula": "W12Zr12H8O84S24Si28", "method": "A stack is periodic, with one perfect trigonal prismatic sheet of 12 formula units between the two faces of a film of the insulator. The film was melted and quenched alone by the learned potential PET-MAD, with every mass set to 25 u, and four hydrogens on each face, which extra anions balance (two H₂O in an oxide). Restraints kept it within 21 Å, the anions apart, and each hydrogen on an anion near its face. That potential, with D3's dispersion, laid the sheet on the film and set the stack's height. Then r²SCAN+rVV10 relaxed its atoms for up to about eight steps at Γ, and r²SCAN at one other k-point lined up the sheet and the film's middle by the potentials at their atoms. The insulator's edges are medians over 6 cells of the glass alone, which PET-MAD quenched and r²SCAN relaxed. They are from PBE0 with 1/ε∞ of exact exchange, in one snapshot of PET-MAD's zero-point and 300 K vibrations. The sheet is cut from the 2H crystal, as r²SCAN+rVV10 relaxes that. Its edges are the free sheet's in HSE06, each moved as spin–orbit coupling moves r²SCAN's. The code is our DFT code, but for the crystal, the spin–orbit shifts and the glass's ε∞, which are VASP's.", "check_against_measurements": {"summary": "This method failed its check, against 20 barriers for holes by photoemission on MoS₂ and WS₂ of one or more layers. A change of insulator was 1.31 eV off (root mean square), where 0.5 was allowed and predicting no change gives 1.28. The values were 1.0 eV off, and the worst, one each of TiO₂ and ZnO, 2.5 eV. Three changes of channel on silica were 0.95 eV off, against 0.57. Six conduction edges by internal photoemission were from 0.4 eV too low to 1.4 eV too high. These figures are from before hydrogen was tethered to the anions in the melt. The channel's gap, which the barrier for electrons subtracts, is unchecked, as are the density, the permittivity and the bonds.", "properties": {}}, "caveats": ["The barriers rest on the dipoles of the film's faces, which the potential and the assumed amount of hydrogen set, and the standard errors leave that out. The potential feels no long-range field, and nothing keeps a film unpolarised. So a stack's barriers are for the film's middle, between faces whose own can differ by 2 eV. An insulator that is grown on a sheet may meet it quite differently, and its screening of the sheet's gap isn't included.", "A stack has a gap if r²SCAN gives it over 0.3 eV at its one k-point. The others are averaged in, and the mean is unsound if they are the majority.", "By our own rule, a cell is partly crystallised if its cations' strongest Bragg peak is over half a perfect crystal's. Glassy ones have 0.15 to 0.4 of it, and some lie between.", "The hybrid's gaps of these glasses can miss those of real films by about 2 eV either way. Silica's is 9.9 eV against a measured 8.9 (Afanas'ev and Stesmans, 2000).", "The quick quench leaves defects in some films, such as molecules of water, or silicon with under four anions."], "against_photoemission": "This very pair wasn't compared. In the check's SiO₂ on monolayer WS₂, the barrier for holes is 0.97 eV above one group's measured value. In the check's SiO₂ on multilayer WS₂, the insulator's conduction edge over the channel's valence edge is 0.59 eV above one group's measured value, and the barrier for holes is 0.85 eV above one group's measured value. This design may miss by another amount.", "this_stack": {"electron_barrier_ev": 2.358, "hole_barrier_ev": 3.743, "r2scan_gap_at_one_k_point_ev": 2.485}, "mean_of_all_stacks": {"electron_barrier_ev": 2.302, "hole_barrier_ev": 3.799, "percent_with_a_gap": 100.0}, "partly_crystallised": false, "strongest_bragg_peak_of_the_cations": 0.175, "closest_pair_across_without_hydrogen": {"atoms": "S–O", "angstrom": 3.07}, "hydrogens_on_no_anion": 0, "oxygens_with_two_or_more_hydrogens": 0, "silicons_with_under_four_anions": 0, "quench_ps": 13.8, "structure_from_learned_potential": {"lattice_angstrom": [[10.97, 0.0, 0.0], [-5.485, 9.5, 0.0], [0.0, 0.0, 28.264]], "sites_fractional": [["W", 0.1746, 0.6842, 0.0503], ["S", 0.8403, 0.3511, 0.9949], ["S", 0.8407, 0.3508, 0.1048], ["W", 0.3412, 0.0177, 0.0509], ["S", 0.0078, 0.684, 0.9953], ["S", 0.0085, 0.6848, 0.1057], ["W", 0.1735, 0.1833, 0.0505], ["S", 0.8408, 0.8492, 0.9954], ["S", 0.8414, 0.8514, 0.1057], ["W", 0.3407, 0.5175, 0.0508], ["S", 0.0077, 0.1837, 0.9948], ["S", 0.0057, 0.1838, 0.1049], ["W", 0.508, 0.8509, 0.0504], ["S", 0.1745, 0.5174, 0.9951], ["S", 0.1727, 0.5167, 0.1055], ["W", 0.5079, 0.3506, 0.0513], ["S", 0.1749, 0.0176, 0.9955], ["S", 0.174, 0.0178, 0.106], ["W", 0.6744, 0.6838, 0.051], ["S", 0.3411, 0.3507, 0.9961], ["S", 0.3399, 0.3504, 0.106], ["W", 0.8401, 0.0168, 0.05], ["S", 0.5081, 0.6831, 0.9955], ["S", 0.5075, 0.6843, 0.1059], ["W", 0.6739, 0.1836, 0.0503], ["S", 0.3412, 0.8512, 0.9951], ["S", 0.3411, 0.8505, 0.1057], ["W", 0.8418, 0.5178, 0.0508], ["S", 0.5072, 0.1849, 0.9957], ["S", 0.5087, 0.1844, 0.1061], ["W", 0.0083, 0.851, 0.0506], ["S", 0.6758, 0.5177, 0.9967], ["S", 0.6752, 0.5176, 0.1063], ["W", 0.0069, 0.3504, 0.05], ["S", 0.6739, 0.0175, 0.9948], ["S", 0.6746, 0.0181, 0.1055], ["Zr", 0.0344, 0.9013, 0.3152], ["O", 0.6238, 0.2507, 0.8878], ["O", 0.7006, 0.1055, 0.7207], ["O", 0.0043, 0.3784, 0.3629], ["O", 0.8673, 0.1448, 0.3136], ["O", 0.2302, 0.1982, 0.6735], ["O", 0.6128, 0.5313, 0.3161], ["O", 0.9084, 0.7097, 0.8358], ["O", 0.6225, 0.9278, 0.3358], ["O", 0.8069, 0.4277, 0.408], ["O", 0.4907, 0.3856, 0.7035], ["O", 0.0508, 0.5363, 0.6352], ["O", 0.3783, 0.3008, 0.549], ["O", 0.7038, 0.0848, 0.4725], ["O", 0.8206, 0.0334, 0.3999], ["Si", 0.0284, 0.0176, 0.8353], ["O", 0.4011, 0.4931, 0.4788], ["O", 0.589, 0.8327, 0.6495], ["Si", 0.7492, 0.2413, 0.7539], ["O", 0.092, 0.5997, 0.4211], ["Si", 0.2985, 0.0312, 0.789], ["O", 0.6665, 0.3341, 0.243], ["Zr", 0.7161, 0.2933, 0.4597], ["O", 0.629, 0.4048, 0.5763], ["Si", 0.5786, 0.5759, 0.3664], ["Si", 0.1694, 0.9208, 0.4909], ["Si", 0.9859, 0.3022, 0.5098], ["O", 0.9743, 0.3374, 0.4541], ["O", 0.4047, 0.1108, 0.5972], ["Zr", 0.8706, 0.6224, 0.4238], ["Zr", 0.5224, 0.3511, 0.2816], ["Si", 0.5661, 0.2439, 0.8348], ["O", 0.0399, 0.5806, 0.7762], ["O", 0.1262, 0.0907, 0.2841], ["O", 0.1193, 0.0293, 0.5081], ["Si", 0.0215, 0.0537, 0.5445], ["O", 0.1046, 0.1869, 0.8298], ["O", 0.2151, 0.9803, 0.3594], ["Si", 0.1652, 0.5053, 0.6597], ["Si", 0.056, 0.4459, 0.7653], ["O", 0.2573, 0.2365, 0.433], ["Si", 0.7924, 0.9997, 0.343], ["O", 0.0426, 0.7816, 0.4655], ["O", 0.5879, 0.3987, 0.8187], ["O", 0.0314, 0.9921, 0.8918], ["O", 0.2484, 0.8977, 0.5358], ["Zr", 0.6764, 0.0926, 0.5474], ["O", 0.1092, 0.1386, 0.5905], ["O", 0.2704, 0.3111, 0.7576], ["Si", 0.226, 0.3383, 0.8088], ["O", 0.8216, 0.2399, 0.2008], ["O", 0.1614, 0.7104, 0.8799], ["O", 0.2825, 0.9783, 0.447], ["O", 0.8884, 0.9024, 0.5596], ["O", 0.7528, 0.6765, 0.759], ["O", 0.5565, 0.8532, 0.4249], ["Si", 0.3324, 0.4057, 0.4304], ["O", 0.499, 0.6649, 0.359], ["Si", 0.1107, 0.2041, 0.6421], ["O", 0.8903, 0.6218, 0.5641], ["Si", 0.3058, 0.9383, 0.5902], ["Si", 0.4405, 0.7494, 0.621], ["Zr", 0.3642, 0.1617, 0.3956], ["O", 0.2861, 0.88, 0.7866], ["Zr", 0.9891, 0.6725, 0.6239], ["O", 0.7453, 0.4876, 0.4893], ["O", 0.9961, 0.7386, 0.3684], ["O", 0.8435, 0.2952, 0.5303], ["O", 0.6395, 0.6553, 0.8405], ["O", 0.9552, 0.1147, 0.6646], ["Zr", 0.1914, 0.8093, 0.3984], ["O", 0.1285, 0.335, 0.2903], ["O", 0.6769, 0.6545, 0.538], ["Si", 0.8229, 0.3652, 0.2325], ["O", 0.3978, 0.132, 0.8312], ["O", 0.131, 0.9708, 0.8065], ["O", 0.8557, 0.9014, 0.3281], ["Si", 0.4889, 0.2503, 0.5623], ["Si", 0.9808, 0.3109, 0.3115], ["O", 0.3406, 0.1211, 0.7405], ["Si", 0.7136, 0.9604, 0.4437], ["O", 0.0938, 0.2221, 0.209], ["O", 0.7664, 0.8707, 0.4755], ["Si", 0.0761, 0.4478, 0.4121], ["O", 0.6468, 0.1941, 0.7996], ["O", 0.8297, 0.6251, 0.6658], ["O", 0.1614, 0.4407, 0.8045], ["O", 0.5603, 0.1865, 0.5252], ["O", 0.9174, 0.3875, 0.2793], ["Si", 0.7914, 0.7392, 0.812], ["O", 0.1206, 0.4551, 0.7134], ["O", 0.7453, 0.3711, 0.7284], ["Si", 0.3377, 0.2568, 0.7175], ["Si", 0.5335, 0.4888, 0.8499], ["O", 0.3461, 0.3232, 0.2516], ["O", 0.4105, 0.8733, 0.5991], ["O", 0.9552, 0.1418, 0.5195], ["Si", 0.7336, 0.5399, 0.5424], ["O", 0.648, 0.8951, 0.5495], ["O", 0.9099, 0.2988, 0.7707], ["O", 0.1392, 0.4083, 0.5304], ["O", 0.0203, 0.7863, 0.2618], ["O", 0.4241, 0.6357, 0.5808], ["O", 0.5402, 0.2047, 0.4272], ["O", 0.5435, 0.455, 0.9056], ["O", 0.7256, 0.1317, 0.6145], ["O", 0.2282, 0.4593, 0.4124], ["O", 0.316, 0.6496, 0.6586], ["O", 0.7134, 0.6457, 0.4011], ["O", 0.1671, 0.8613, 0.6233], ["Si", 0.5016, 0.8103, 0.3704], ["O", 0.3666, 0.4261, 0.8407], ["Si", 0.7375, 0.8236, 0.531], ["O", 0.4561, 0.4303, 0.3924], ["Zr", 0.1005, 0.7414, 0.8191], ["O", 0.4535, 0.2203, 0.3319], ["Zr", 0.6966, 0.5151, 0.7155], ["Si", 0.1776, 0.2406, 0.2597], ["O", 0.9004, 0.5186, 0.2047], ["O", 0.351, 0.8008, 0.3673], ["O", 0.1689, 0.3739, 0.6324], ["O", 0.8689, 0.9146, 0.8144], ["Zr", 0.7445, 0.0285, 0.6654], ["Zr", 0.337, 0.4587, 0.5439], ["H", 0.97, 0.6935, 0.2481], ["H", 0.9016, 0.2258, 0.2043], ["H", 0.0972, 0.1576, 0.1867], ["H", 0.9939, 0.5485, 0.1935], ["H", 0.4584, 0.4213, 0.9239], ["H", 0.2485, 0.7263, 0.8931], ["H", 0.6081, 0.3115, 0.9086], ["H", 0.9725, 0.8976, 0.9032]]}, "structure_after_r2scan": {"lattice_angstrom": [[10.97, 0.0, 0.0], [-5.485, 9.5, 0.0], [0.0, 0.0, 28.264]], "sites_fractional": [["W", 0.1933, 0.7622, 0.0501], ["S", 0.8592, 0.4285, 0.9944], ["S", 0.8603, 0.4289, 0.1051], ["W", 0.3596, 0.0948, 0.0509], ["S", 0.0265, 0.7625, 0.9947], ["S", 0.0268, 0.7619, 0.1059], ["W", 0.1928, 0.2617, 0.0505], ["S", 0.8595, 0.9282, 0.995], ["S", 0.8604, 0.9296, 0.1061], ["W", 0.3602, 0.5957, 0.0506], ["S", 0.0266, 0.2614, 0.9945], ["S", 0.0261, 0.2627, 0.1055], ["W", 0.5264, 0.9285, 0.0502], ["S", 0.1941, 0.5959, 0.9947], ["S", 0.1923, 0.595, 0.1057], ["W", 0.5273, 0.4292, 0.051], ["S", 0.1939, 0.0956, 0.9952], ["S", 0.1927, 0.0953, 0.1062], ["W", 0.6934, 0.7622, 0.0509], ["S", 0.3601, 0.4286, 0.9954], ["S", 0.3596, 0.4286, 0.1062], ["W", 0.8596, 0.0954, 0.0502], ["S", 0.527, 0.7618, 0.9949], ["S", 0.5263, 0.7622, 0.1061], ["W", 0.6936, 0.2614, 0.0504], ["S", 0.3599, 0.9293, 0.9948], ["S", 0.3597, 0.9278, 0.106], ["W", 0.8601, 0.5956, 0.0503], ["S", 0.526, 0.2612, 0.996], ["S", 0.5274, 0.2619, 0.1064], ["W", 0.0266, 0.9288, 0.0505], ["S", 0.6938, 0.5966, 0.9955], ["S", 0.6943, 0.5956, 0.1064], ["W", 0.0264, 0.4286, 0.0497], ["S", 0.6931, 0.095, 0.9946], ["S", 0.6925, 0.0942, 0.1057], ["Zr", 0.0238, 0.8824, 0.3185], ["O", 0.615, 0.2191, 0.8873], ["O", 0.6975, 0.0878, 0.7191], ["O", 0.9863, 0.3453, 0.3642], ["O", 0.8495, 0.1175, 0.3131], ["O", 0.2289, 0.1833, 0.6716], ["O", 0.5973, 0.5047, 0.3177], ["O", 0.9148, 0.687, 0.832], ["O", 0.6075, 0.8994, 0.3369], ["O", 0.7936, 0.4028, 0.4087], ["O", 0.4902, 0.3675, 0.7018], ["O", 0.0447, 0.511, 0.6367], ["O", 0.3701, 0.2847, 0.5527], ["O", 0.6865, 0.0552, 0.4754], ["O", 0.8051, 0.0137, 0.4009], ["Si", 0.0382, 0.9962, 0.8347], ["O", 0.3809, 0.4601, 0.4811], ["O", 0.5885, 0.8142, 0.6486], ["Si", 0.7526, 0.2243, 0.7527], ["O", 0.0775, 0.5722, 0.4205], ["Si", 0.302, 0.0108, 0.7839], ["O", 0.6548, 0.3226, 0.2412], ["Zr", 0.7056, 0.268, 0.4606], ["O", 0.6236, 0.3848, 0.5775], ["Si", 0.5639, 0.5471, 0.3685], ["Si", 0.1649, 0.8946, 0.4915], ["Si", 0.971, 0.2758, 0.5106], ["O", 0.9538, 0.3142, 0.4556], ["O", 0.3995, 0.0912, 0.5974], ["Zr", 0.8598, 0.5971, 0.4246], ["Zr", 0.5065, 0.3292, 0.2807], ["Si", 0.5678, 0.2228, 0.8337], ["O", 0.0479, 0.56, 0.7716], ["O", 0.1163, 0.0785, 0.2929], ["O", 0.1209, 0.007, 0.5091], ["Si", 0.0201, 0.035, 0.5425], ["O", 0.1126, 0.1662, 0.8317], ["O", 0.2082, 0.9548, 0.3609], ["Si", 0.1685, 0.4892, 0.6583], ["Si", 0.063, 0.4235, 0.7628], ["O", 0.2444, 0.2042, 0.4342], ["Si", 0.7777, 0.9753, 0.3441], ["O", 0.0356, 0.7558, 0.4671], ["O", 0.5942, 0.3805, 0.8189], ["O", 0.0514, 0.9637, 0.8898], ["O", 0.2431, 0.8709, 0.5368], ["Zr", 0.6482, 0.0599, 0.5491], ["O", 0.1051, 0.1238, 0.5885], ["O", 0.2713, 0.2823, 0.7581], ["Si", 0.2312, 0.3164, 0.809], ["O", 0.8326, 0.2589, 0.1964], ["O", 0.1669, 0.6878, 0.8752], ["O", 0.2776, 0.9505, 0.4478], ["O", 0.8876, 0.8847, 0.5588], ["O", 0.7522, 0.6596, 0.7585], ["O", 0.5434, 0.8261, 0.4261], ["Si", 0.315, 0.3731, 0.4324], ["O", 0.4833, 0.6351, 0.3614], ["Si", 0.1119, 0.1921, 0.6398], ["O", 0.8864, 0.599, 0.5651], ["Si", 0.303, 0.9189, 0.5905], ["Si", 0.4417, 0.7349, 0.6194], ["Zr", 0.3566, 0.1377, 0.3952], ["O", 0.2902, 0.8598, 0.7818], ["Zr", 0.9878, 0.651, 0.6244], ["O", 0.7385, 0.4643, 0.4906], ["O", 0.9847, 0.7176, 0.3704], ["O", 0.8257, 0.2575, 0.5327], ["O", 0.6473, 0.6372, 0.8412], ["O", 0.956, 0.11, 0.6623], ["Zr", 0.1816, 0.7835, 0.3992], ["O", 0.1063, 0.3153, 0.2876], ["O", 0.6756, 0.6355, 0.5392], ["Si", 0.8159, 0.3628, 0.2338], ["O", 0.4005, 0.1137, 0.8257], ["O", 0.135, 0.9518, 0.8013], ["O", 0.8416, 0.876, 0.3314], ["Si", 0.4811, 0.2331, 0.5629], ["Si", 0.9596, 0.2847, 0.3116], ["O", 0.3433, 0.0982, 0.7347], ["Si", 0.7001, 0.9356, 0.4448], ["O", 0.0706, 0.1775, 0.2114], ["O", 0.7568, 0.8478, 0.4759], ["Si", 0.059, 0.4188, 0.4127], ["O", 0.6564, 0.1791, 0.7997], ["O", 0.8303, 0.6088, 0.6662], ["O", 0.1634, 0.416, 0.8032], ["O", 0.5463, 0.1686, 0.524], ["O", 0.891, 0.3626, 0.283], ["Si", 0.7969, 0.7206, 0.8118], ["O", 0.1337, 0.4321, 0.7117], ["O", 0.7473, 0.3546, 0.7279], ["Si", 0.3378, 0.2362, 0.7155], ["Si", 0.5399, 0.4703, 0.8503], ["O", 0.3279, 0.302, 0.2527], ["O", 0.4178, 0.8636, 0.5968], ["O", 0.9599, 0.1221, 0.5142], ["Si", 0.7289, 0.5189, 0.5434], ["O", 0.6458, 0.8744, 0.5517], ["O", 0.9148, 0.278, 0.7663], ["O", 0.1213, 0.3895, 0.5317], ["O", 0.0151, 0.7761, 0.2638], ["O", 0.4205, 0.6195, 0.5793], ["O", 0.5325, 0.1774, 0.4263], ["O", 0.5474, 0.4323, 0.9054], ["O", 0.712, 0.1108, 0.6146], ["O", 0.2083, 0.4241, 0.4146], ["O", 0.3137, 0.639, 0.6564], ["O", 0.6992, 0.6174, 0.403], ["O", 0.1686, 0.8395, 0.6251], ["Si", 0.4882, 0.7819, 0.3717], ["O", 0.3744, 0.4109, 0.8391], ["Si", 0.7344, 0.8037, 0.5316], ["O", 0.4412, 0.4014, 0.3946], ["Zr", 0.1076, 0.7203, 0.8151], ["O", 0.4424, 0.1979, 0.3312], ["Zr", 0.6955, 0.4965, 0.7156], ["Si", 0.159, 0.2164, 0.2617], ["O", 0.898, 0.5261, 0.2133], ["O", 0.3372, 0.771, 0.3677], ["O", 0.1788, 0.3639, 0.6284], ["O", 0.876, 0.8954, 0.8155], ["Zr", 0.7433, 0.0124, 0.664], ["Zr", 0.3183, 0.4352, 0.5465], ["H", 0.9651, 0.6856, 0.2477], ["H", 0.9012, 0.2299, 0.2025], ["H", 0.0791, 0.1123, 0.1909], ["H", 0.9815, 0.5509, 0.1952], ["H", 0.4767, 0.4295, 0.9265], ["H", 0.2392, 0.684, 0.893], ["H", 0.5963, 0.2744, 0.9097], ["H", 0.9985, 0.8677, 0.9005]]}, "definitions": "The barrier for holes is the channel's valence edge less the insulator's, and that for electrons is the insulator's conduction edge less the channel's. By our own rule, the glass's valence edge passes over one filled level for every 20 anions, which in oxides usually puts it 0.2 to 0.7 eV under the highest, and with nitrogen can put it further. Its conduction edge passes over up to as many empty levels that are spread over fewer than ten atoms.", "run_times": ["r²SCAN and HSE06 on the channel in our DFT code, 2 runs (3 to 12 atoms): 22 to 28 s each on 16 vCPUs (AMD EPYC, Intel Xeon).", "melt, quench and vibrations of the glass with PET-MAD, 6 runs (111 atoms): 1,100 to 2,789 s each on 4 vCPUs (AMD EPYC, Intel Xeon).", "r²SCAN relaxation of the glass in our DFT code, 6 runs (111 atoms): 137 to 367 s each on 16 vCPUs (AMD EPYC, Intel Xeon).", "levels of the glass in our DFT code, once with HSE06 and twice with dielectric-dependent PBE0, 6 runs (111 atoms): 236 to 490 s each on 16 vCPUs (AMD EPYC, Intel Xeon).", "melt and quench of the film with PET-MAD, 16 runs (132 atoms): 725 to 1,643 s each on 4 vCPUs (AMD EPYC, Intel Xeon).", "relaxation of the sheet on the film with PET-MAD and D3, 16 runs (168 atoms): 282 to 902 s each on 4 vCPUs (AMD EPYC, Intel Xeon).", "r²SCAN+rVV10 relaxation of the stack in our DFT code, 16 runs (168 atoms): 51 to 141 s each on 16 vCPUs (AMD EPYC, Intel Xeon)."]}